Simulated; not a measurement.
{"formula": "TiO2", "space_group": "P4_2/mnm", "property": "a dopant's or impurity's charge states, levels and formation energy", "of": {"defect": "Pd on Ti's site"}, "series": ["Guests on Ti's site in TiO2 (P4_2/mnm)", "Pd on Ti's site in different crystals"], "results": {"r²SCAN": {"method": {"name": "r²SCAN supercell at one k-point, searched from several starting structures in PBEsol, corrected for its size, and set against HSE06's band edges, with the energies of the states that are stable or nearly so from a larger supercell of 192 atoms", "program": "VASP 6.6.1 for the supercells and the alignment of the band edges, and our DFT code for the host's permittivities, gap in HSE06 and competing phases, with our own scripts for the search, the relaxations and the size correction", "known_error": "As it's run here, against 33 measured levels of 4d and 5d metals on a site (21 in Si or Ge), this method was 0.18 eV off on average, or 14% of the gap (35% at worst), and mostly too high, where guessing mid-gap is 26% off. Any that it didn't find in the gap (5) count as at its edge. That passed our mark. The tests of the method as it's run here weren't blind: the calculation, and our rules for which values count, were refined after results on those cases had been seen, though nothing was fitted to them. Formation energies were checked only for 8 interstitial 3d metals in Si, and were 0.43 eV (16%) from measured ones on average, and mostly too low.", "formation_energies": "They are VASP's, all raised by 0.06 eV, which is our DFT code's difference from it on single points at a charge of 0, each with its own elements. That is because VASP's PAW files here are lighter. At a charge of −4 the shifted energy still lies about 0.15 eV above our DFT code's."}, "values": {"host_band_gap_in_HSE06_eV": 3.38, "stable_charges": [0, -1, -2, -3, -4], "further_charges_may_be_stable": true, "transition_levels": [{"charges": "0/-1", "above_valence_band_eV": 2.01, "below_conduction_band_eV": 1.37}, {"charges": "-1/-2", "above_valence_band_eV": 2.2, "below_conduction_band_eV": 1.18}, {"charges": "-2/-3", "above_valence_band_eV": 2.85, "below_conduction_band_eV": 0.52}, {"charges": "-3/-4", "above_valence_band_eV": 3.06, "below_conduction_band_eV": 0.31}], "formation_energy_with_fermi_level_at_valence_band_top_eV": {"0": 1.08, "-1": 3.09, "-2": 5.3, "-3": 8.15, "-4": 11.21}, "formation_energy_with_fermi_level_in_mid_gap_eV": 1.08, "growth_for_these_energies": {"favours_the_defect": "most", "chemical_potentials_from_elements_at_0_K_eV": {"Pd": -0.08, "Ti": -7.76}, "in_equilibrium_with": ["O₂ gas at 1000 K and 1 bar", "solid PdO from the Materials Project"]}, "unpaired_electrons": {"0": 0, "-1": 1, "-2": 2, "-3": 1, "-4": 0}, "capture_of_a_carrier": {"charge_before": -1, "captures": "hole", "zero_phonon_line_eV": 2.01, "relaxation_energy_eV": 0.77, "mean_phonon_energy_meV": 80, "huang_rhys_factor": 9.6, "classical_barrier_to_nonradiative_capture_eV": 0.5, "emission_peak_if_radiative_eV": 1.24, "emission_width_at_300_K_eV": 0.61}}, "bader_charges": {"method": "Bader's partition of r²SCAN's density in our DFT code, on VASP's structures and spins, in units of e. They are usually much smaller than formal charges.", "by_the_cell's_charge": {"0": {"guest": 1.6, "atom_that_it_replaces": 2.38, "nearest_neighbours": [{"element": "O", "count": 6, "mean_charge": -1.06, "in_the_perfect_crystal": -1.19}]}, "−1": {"guest": 1.41, "atom_that_it_replaces": 2.38, "nearest_neighbours": [{"element": "O", "count": 6, "mean_charge": -1.08, "in_the_perfect_crystal": -1.19}]}, "−2": {"guest": 1.2, "atom_that_it_replaces": 2.38, "nearest_neighbours": [{"element": "O", "count": 6, "mean_charge": -1.11, "in_the_perfect_crystal": -1.19}]}, "−3": {"guest": 1.05, "atom_that_it_replaces": 2.38, "nearest_neighbours": [{"element": "O", "count": 6, "mean_charge": -1.11, "in_the_perfect_crystal": -1.19}]}, "−4": {"guest": 0.86, "atom_that_it_replaces": 2.38, "nearest_neighbours": [{"element": "O", "count": 6, "mean_charge": -1.11, "in_the_perfect_crystal": -1.19}]}}}, "second_code": {"method": "Our DFT code repeated the stable states in r²SCAN as single points on VASP's structures and spins, with its own PAW files and its own energies of the elements. It then searched each for a lower electronic state, with the spin free and the atoms held. The structures, the band edges, any change in a larger supercell and any hydrogen-like estimate are taken from the first calculation, so those aren't checked.", "levels_above_valence_band": {"(0/−1)": {"VASP_eV": 2.01, "dft_eV": 1.98, "difference_as_percent_of_the_gap": -1.1}, "(−1/−2)": {"VASP_eV": 2.2, "dft_eV": 2.14, "difference_as_percent_of_the_gap": -1.9}, "(−2/−3)": {"VASP_eV": 2.85, "dft_eV": 2.83, "difference_as_percent_of_the_gap": -0.8}, "(−3/−4)": {"VASP_eV": 3.06, "dft_eV": 3.04, "difference_as_percent_of_the_gap": -0.8}}, "formation_energy_from_the_elements_in_mid_gap": {"VASP_eV": 8.7, "dft_eV": 8.76, "difference_as_percent": 0.7}, "search_by_charge": {"0": "It found no state more than 0.05 eV lower.", "−1": "It found no state more than 0.05 eV lower.", "−2": "It found no state more than 0.05 eV lower.", "−3": "It found no state more than 0.05 eV lower.", "−4": "It found no state more than 0.05 eV lower."}}, "g0w0": {"method": "Our DFT code ran G₀W₀ from r²SCAN, without spin–orbit coupling, on the host's own cell, with a k-mesh of 5×3×3, and on the defect's closed shells, with the supercell's 78 sites and one k-point. A closed shell's quasiparticle gives the level with the atoms held, and our own code corrects that for the cell's size, taking its charge as a point. VASP's energy of the relaxation that follows is added where an electron leaves, and subtracted where one arrives. A level that takes several electrons at once is the mean of its steps. These levels weren't converged in the cell's size or checked against measurements, and a d or f level can depend strongly on the functional from which G₀W₀ starts.", "host's_gap_eV": 3.14, "levels": {"(0/−1)": {"r²SCAN's_level_as_percent_of_HSE06's_gap": 60, "G₀W₀'s_level_above_its_valence_band_eV": 1.88, "as_percent_of_its_gap": 60, "steps": [{"from_charge": 0, "to_charge": -1, "G₀W₀'s_level_with_the_atoms_held_eV": 2.58, "r²SCAN's_relaxation_energy_eV": 0.72, "change_in_a_larger_supercell_eV": 0.02}]}, "(−3/−4)": {"r²SCAN's_level_as_percent_of_HSE06's_gap": 91, "doubt": "Our DFT code warned of this quasiparticle, or it mixes several of r²SCAN's orbitals.", "G₀W₀'s_level_above_its_valence_band_eV": 3.01, "as_percent_of_its_gap": 96, "steps": [{"from_charge": -4, "to_charge": -3, "G₀W₀'s_level_with_the_atoms_held_eV": 2.61, "r²SCAN's_relaxation_energy_eV": 0.32, "change_in_a_larger_supercell_eV": 0.08}]}}}}, "HSE06": {"method": {"name": "HSE06 supercell at one k-point, with the atoms relaxed from where r²SCAN left them after a search in PBEsol, and corrected for its size, with r²SCAN's changes of energy in a larger supercell of 192 atoms", "program": "Our DFT code, after the semilocal runs in VASP 6.6.1, with our own scripts for the search, the relaxations and the size correction", "known_error": "As it's run here, against 33 measured levels of 4d and 5d metals on a site (21 in Si or Ge), this method was 0.12 eV off on average, or 10% of the gap (32% at worst), and mostly too high, where guessing mid-gap is 26% off. Any that it didn't find in the gap (6) count as at its edge. That passed our mark. The tests of the method as it's run here weren't blind: the calculation, and our rules for which values count, were refined after results on those cases had been seen, though nothing was fitted to them."}, "values": {"host_band_gap_eV": 3.42, "stable_charges": [0, -1, -2, -4], "further_charges_may_be_stable": true, "transition_levels": [{"charges": "0/-1", "above_valence_band_eV": 1.91, "below_conduction_band_eV": 1.51}, {"charges": "-1/-2", "above_valence_band_eV": 2.11, "below_conduction_band_eV": 1.3}, {"charges": "-2/-4", "above_valence_band_eV": 3.17, "below_conduction_band_eV": 0.25}], "capture_of_a_carrier": {"charge_before": -1, "captures": "hole", "zero_phonon_line_eV": 1.91, "relaxation_energy_eV": 1.01, "mean_phonon_energy_meV": 79, "huang_rhys_factor": 12.8, "classical_barrier_to_nonradiative_capture_eV": 0.2, "emission_peak_if_radiative_eV": 0.9, "emission_width_at_300_K_eV": 0.7}}}, "DD-RSH-CAM": {"method": {"name": "DD-RSH-CAM supercell at one k-point, with the atoms relaxed from where r²SCAN left them after a search in PBEsol, and corrected for its size, with r²SCAN's changes of energy in a larger supercell of 192 atoms", "program": "Our DFT code, after the semilocal runs in VASP 6.6.1, with our own scripts for the search, the relaxations and the size correction", "known_error": "As it's run here, against 31 measured levels of 4d and 5d metals on a site (21 in Si or Ge), this method was 0.17 eV off on average, or 13% of the gap (32% at worst), and mostly too high, where guessing mid-gap is 25% off. Any that it didn't find in the gap (6) count as at its edge. That passed our mark. It gave no value for 2 more. The tests of the method as it's run here weren't blind: the calculation, and our rules for which values count, were refined after results on those cases had been seen, though nothing was fitted to them."}, "values": {"host_band_gap_eV": 4.12, "stable_charges": [0, -1, -2, -4], "further_charges_may_be_stable": true, "transition_levels": [{"charges": "0/-1", "above_valence_band_eV": 2.01, "below_conduction_band_eV": 2.1}, {"charges": "-1/-2", "above_valence_band_eV": 2.14, "below_conduction_band_eV": 1.98}, {"charges": "-2/-4", "above_valence_band_eV": 3.6, "below_conduction_band_eV": 0.52}], "capture_of_a_carrier": {"charge_before": 0, "captures": "electron", "zero_phonon_line_eV": 2.1, "relaxation_energy_eV": 1.15, "mean_phonon_energy_meV": 81, "huang_rhys_factor": 14.2, "classical_barrier_to_nonradiative_capture_eV": 0.2, "emission_peak_if_radiative_eV": 0.95, "emission_width_at_300_K_eV": 0.75}}}}, "agreement": "The functionals r²SCAN, HSE06 and DD-RSH-CAM agree that this defect can turn negative (an acceptor level), but not on its charges: in r²SCAN it is stable at a charge of 0, −1, −2, −3 and −4; in HSE06 and DD-RSH-CAM at 0, −1, −2 and −4. A level counts here however deep it is, and needn't dope the crystal. Further charges may be stable in each. Of the levels that can be compared, (−1/−2) differs most: r²SCAN, HSE06 and DD-RSH-CAM put it 65%, 62% and 52% of the way up their gaps, and differ by 13% of the gap. These results aren't independent: the hybrids start from r²SCAN's structures and spins, or from each other's, and try no other charge, and r²SCAN takes HSE06's band edges.", "formation_energy_from_the_elements_in_mid_gap": {"about": "The guest comes from its element at 0 K, and any atom that it replaces returns to its own, so no compound limits their chemical potentials. The Fermi level is in the middle of HSE06's gap, and each method has its own lowest charge there. The elements have r²SCAN's structures and magnetic orders in each method, but for weak moments and moves worth under 0.05 eV, and any change that r²SCAN found in a larger supercell is added in each. Unless it's noted otherwise, the r²SCAN and rev-vdW-DF2 values are VASP's, shifted by our DFT code's difference from it on single points in r²SCAN. The HSE06 value comes from the same code and supercells as its levels, with no dispersion forces. The rev-vdW-DF2 value comes from single points in VASP on r²SCAN's structures and spins, at each charge within 0.5 eV of the lowest in r²SCAN. HSE06's and rev-vdW-DF2's formation energies haven't been checked against measurements. HSE06's value rests on elemental Pd and Ti, and a hybrid is poorly suited to a metal with partly filled d bands.", "r²SCAN": {"program": "VASP, shifted towards our DFT code", "charge": 0, "energy_eV": 8.76}, "HSE06": {"program": "our DFT code", "charge": 0, "energy_eV": 8.91, "by_charge_with_fermi_level_at_valence_band_top_eV": {"0": 8.91, "−1": 10.82, "−2": 12.93, "−4": 19.27}}, "rev-vdW-DF2": {"program": "VASP, shifted towards our DFT code", "charge": 0, "energy_eV": 8.41}, "agreement": {"on_the_sign": "they agree", "spread_eV": 0.5, "spread_as_percent_of_the_mean_size": 6}}, "explaining_quantities": {"about": "These are for the first supercell, and the charges that came out stable, except those whose energy is only an estimate. Each functional relaxes from the last one's structure, and stops once it's predicted to gain under 8 meV more (16 in r²SCAN, after its first step), so distances may be a few hundredths of an Å off its own minimum, or still the last one's. One k-point can split bonds that should be equal, by as much as 6% for a soft centre in a narrow gap, and so a splitting of that size doesn't show a real distortion. A guest's move off its site may be false too. Orbitals are Kohn–Sham ones at the supercell's one k-point, which misses the band edges, and count from that functional's own valence-band top with no correction for the cell's charge, so they aren't transition levels. The nearest atoms needn't all be bonded.", "host_band_edges_on_r²SCAN's_structure_with_the_mean_potentials_aligned": {"r²SCAN": {"valence_band_top_eV": 0.0, "conduction_band_bottom_eV": 2.19}, "HSE06": {"valence_band_top_eV": -0.63, "conduction_band_bottom_eV": 2.75}}, "r²SCAN": {"moments_and_shares": "within VASP's atomic spheres", "nearest_atoms_of_the_replaced_atom_Å": {"O": [1.95, 1.95, 1.95, 1.95, 1.98, 1.98]}, "by_charge": {"0": {"no_atom_moved_in_this_functional": true, "nearest_atoms_Å": {"O": [1.97, 1.97, 1.99, 1.99, 1.99, 1.99]}, "guest_off_its_site_Å": 0.0, "largest_move_of_a_host_atom_Å": 0.05, "the_cell's_moment_μB": 0, "highest_filled_orbital": {"eV": -0.14, "percent_on_the_guest": 2}, "lowest_empty_orbital": {"eV": 1.71, "percent_on_the_guest": 38}}, "-1": {"nearest_atoms_Å": {"O": [2.02, 2.02, 2.02, 2.02, 2.09, 2.1]}, "guest_off_its_site_Å": 0.01, "largest_move_of_a_host_atom_Å": 0.12, "the_cell's_moment_μB": 1, "moment_on_the_guest_μB": 0.56, "highest_filled_orbital": {"eV": 1.04, "percent_on_the_guest": 45}, "lowest_empty_orbital": {"eV": 1.93, "percent_on_the_guest": 43}}, "-2": {"nearest_atoms_Å": {"O": [2.08, 2.08, 2.14, 2.14, 2.14, 2.14]}, "guest_off_its_site_Å": 0.0, "largest_move_of_a_host_atom_Å": 0.2, "the_cell's_moment_μB": 2, "moment_on_the_guest_μB": 1.22, "highest_filled_orbital": {"eV": 1.1, "percent_on_the_guest": 48}, "lowest_empty_orbital": {"eV": 2.28, "percent_on_the_guest": 33}}, "-3": {"nearest_atoms_Å": {"O": [2.1, 2.1, 2.14, 2.14, 2.16, 2.16]}, "guest_off_its_site_Å": 0.0, "largest_move_of_a_host_atom_Å": 0.21, "the_cell's_moment_μB": 1, "moment_on_the_guest_μB": 0.83, "highest_filled_orbital": {"eV": 2.2, "percent_on_the_guest": 36}, "lowest_empty_orbital": {"eV": 2.44, "percent_on_the_guest": 5}}, "-4": {"nearest_atoms_Å": {"O": [2.06, 2.06, 2.21, 2.21, 2.22, 2.22]}, "guest_off_its_site_Å": 0.01, "largest_move_of_a_host_atom_Å": 0.27, "the_cell's_moment_μB": 0, "highest_filled_orbital": {"eV": 2.15, "percent_on_the_guest": 40}, "lowest_empty_orbital": {"eV": 2.46, "percent_on_the_guest": 0}}}}, "HSE06": {"moments_and_shares": "Hirshfeld's and Voronoi's, in our DFT code", "nearest_atoms_of_the_replaced_atom_Å": {"O": [1.94, 1.94, 1.94, 1.94, 1.99, 1.99]}, "by_charge": {"0": {"nearest_atoms_Å": {"O": [1.97, 1.97, 1.98, 1.98, 1.98, 1.98]}, "guest_off_its_site_Å": 0.0, "largest_move_of_a_host_atom_Å": 0.04, "the_cell's_moment_μB": 0, "highest_filled_orbital": {"eV": -0.16, "percent_on_the_guest": 0}, "lowest_empty_orbital": {"eV": 2.88, "percent_on_the_guest": 34}}, "-1": {"nearest_atoms_Å": {"O": [2.02, 2.02, 2.02, 2.02, 2.12, 2.12]}, "guest_off_its_site_Å": 0.0, "largest_move_of_a_host_atom_Å": 0.14, "the_cell's_moment_μB": 1, "moment_on_the_guest_μB": 0.63, "highest_filled_orbital": {"eV": 0.83, "percent_on_the_guest": 40}, "lowest_empty_orbital": {"eV": 3.19, "percent_on_the_guest": 40}}, "-2": {"nearest_atoms_Å": {"O": [2.12, 2.12, 2.16, 2.16, 2.16, 2.16]}, "guest_off_its_site_Å": 0.0, "largest_move_of_a_host_atom_Å": 0.23, "the_cell's_moment_μB": 2, "moment_on_the_guest_μB": 1.34, "highest_filled_orbital": {"eV": 0.87, "percent_on_the_guest": 40}, "lowest_empty_orbital": {"eV": 3.57, "percent_on_the_guest": 15}}, "-4": {"nearest_atoms_Å": {"O": [2.1, 2.11, 2.2, 2.23, 2.31, 2.32]}, "guest_off_its_site_Å": 0.01, "largest_move_of_a_host_atom_Å": 0.38, "the_cell's_moment_μB": 0, "moment_on_the_guest_μB": -0.75, "highest_filled_orbital": {"eV": 2.5, "percent_on_the_guest": 1}, "lowest_empty_orbital": {"eV": 3.61, "percent_on_the_guest": 1}}}}, "DD-RSH-CAM": {"moments_and_shares": "Hirshfeld's and Voronoi's, in our DFT code", "nearest_atoms_of_the_replaced_atom_Å": {"O": [1.94, 1.94, 1.94, 1.94, 1.99, 1.99]}, "by_charge": {"0": {"nearest_atoms_Å": {"O": [1.98, 1.98, 1.98, 1.98, 1.98, 1.98]}, "guest_off_its_site_Å": 0.0, "largest_move_of_a_host_atom_Å": 0.05, "the_cell's_moment_μB": 0, "highest_filled_orbital": {"eV": -0.17, "percent_on_the_guest": 0}, "lowest_empty_orbital": {"eV": 3.49, "percent_on_the_guest": 36}}, "-1": {"nearest_atoms_Å": {"O": [2.02, 2.02, 2.02, 2.02, 2.15, 2.15]}, "guest_off_its_site_Å": 0.0, "largest_move_of_a_host_atom_Å": 0.16, "the_cell's_moment_μB": 1, "moment_on_the_guest_μB": 0.69, "highest_filled_orbital": {"eV": 0.5, "percent_on_the_guest": 35}, "lowest_empty_orbital": {"eV": 3.74, "percent_on_the_guest": 40}}, "-2": {"nearest_atoms_Å": {"O": [2.12, 2.12, 2.16, 2.16, 2.16, 2.16]}, "guest_off_its_site_Å": 0.0, "largest_move_of_a_host_atom_Å": 0.22, "the_cell's_moment_μB": 2, "moment_on_the_guest_μB": 1.42, "highest_filled_orbital": {"eV": 0.64, "percent_on_the_guest": 35}, "lowest_empty_orbital": {"eV": 4.26, "percent_on_the_guest": 0}}, "-4": {"nearest_atoms_Å": {"O": [2.13, 2.14, 2.28, 2.29, 2.29, 2.29]}, "guest_off_its_site_Å": 0.01, "largest_move_of_a_host_atom_Å": 0.35, "the_cell's_moment_μB": 0, "moment_on_the_guest_μB": -0.82, "highest_filled_orbital": {"eV": 2.38, "percent_on_the_guest": 61}, "lowest_empty_orbital": {"eV": 4.29, "percent_on_the_guest": 0}}}}}, "structure": {"host": {"relaxed_in": "r²SCAN", "relaxed_by": "our DFT code", "cell": {"a": 4.596, "c": 2.953}, "sites": [["Ti", "2a", 0, 0, 0], ["O", "4f", 0.3046, 0.3046, 0]], "starting_structure": "a measured one from the Crystallography Open Database"}, "defect_in_r²SCAN": {"supercell_vectors_Å": [[9.193, 0.0, -2.953], [0.0, 4.596, -8.859], [4.596, 9.193, 0.0]], "the_16_nearest_atoms_from_the_guest_by_charge_Å": {"0": [["O", -1.39, -1.39, 0.0], ["O", 1.39, 1.4, 0.0], ["O", 0.9, -0.92, 1.52], ["O", -0.91, 0.92, -1.52], ["O", 0.91, -0.91, -1.52], ["O", -0.91, 0.91, 1.52], ["Ti", -0.01, 0.0, 2.96], ["Ti", 0.01, 0.01, -2.96], ["O", 3.19, -1.39, 0.0], ["O", -3.19, 1.4, 0.0], ["O", 1.39, -3.2, 0.0], ["O", -1.39, 3.2, 0.0], ["O", 1.4, 1.4, 2.96], ["O", -1.4, -1.4, -2.96], ["Ti", -2.29, -2.28, -1.5], ["O", 1.4, 1.4, -2.96]], "-1": [["O", -0.91, 0.93, -1.54], ["O", -0.92, 0.92, 1.54], ["O", 0.93, -0.93, 1.54], ["O", 0.93, -0.92, -1.54], ["O", -1.48, -1.48, 0.0], ["O", 1.49, 1.47, 0.0], ["Ti", 0.02, 0.01, -2.92], ["Ti", 0.01, 0.0, 2.93], ["O", -1.39, 3.18, 0.0], ["O", -3.19, 1.39, 0.0], ["O", 1.4, -3.18, 0.0], ["O", 3.2, -1.39, 0.0], ["O", -1.4, -1.4, -2.96], ["O", -1.4, -1.41, 2.95], ["O", 1.41, 1.4, 2.95], ["Ti", -2.3, 2.29, 1.46]], "-2": [["O", 1.48, 1.47, 0.0], ["O", -1.48, -1.47, 0.0], ["O", 0.97, -0.97, 1.65], ["O", -0.97, 0.97, -1.65], ["O", -0.97, 0.97, 1.65], ["O", 0.98, -0.97, -1.65], ["Ti", 0.0, 0.0, -2.92], ["Ti", 0.0, 0.0, 2.93], ["O", 1.4, -3.18, 0.0], ["O", -1.4, 3.18, 0.0], ["O", -3.19, 1.4, 0.0], ["O", 3.19, -1.4, 0.0], ["Ti", -2.29, 2.28, 1.48], ["Ti", 2.29, -2.28, -1.48], ["O", -1.41, -1.4, 2.95], ["O", 1.41, 1.4, -2.95]], "-3": [["O", -1.5, -1.47, 0.0], ["O", 1.5, 1.48, 0.0], ["O", -0.97, 0.97, -1.65], ["O", 0.97, -0.97, 1.64], ["O", -0.98, 0.98, 1.65], ["O", 0.98, -0.98, -1.65], ["Ti", 0.01, 0.01, 2.91], ["Ti", 0.0, 0.0, -2.91], ["O", 1.41, -3.18, 0.0], ["O", -1.4, 3.18, 0.0], ["O", -3.2, 1.4, -0.01], ["O", 3.2, -1.39, 0.0], ["Ti", -2.29, 2.28, 1.46], ["Ti", 2.29, -2.29, -1.48], ["Ti", -2.3, -2.31, 1.44], ["O", -1.41, -1.39, 2.96]], "-4": [["O", 1.47, 1.45, 0.01], ["O", -1.47, -1.45, 0.0], ["O", 1.0, -1.0, 1.7], ["O", 1.01, -1.0, -1.7], ["O", -1.01, 1.01, -1.69], ["O", -1.01, 1.01, 1.7], ["Ti", -0.02, 0.0, -2.87], ["Ti", 0.01, 0.01, 2.89], ["O", 1.41, -3.19, 0.01], ["O", -1.41, 3.19, 0.0], ["O", 3.2, -1.4, 0.01], ["O", -3.2, 1.41, 0.0], ["Ti", -2.29, -2.3, -1.44], ["Ti", 2.28, 2.31, -1.43], ["Ti", 2.3, -2.28, -1.46], ["Ti", 2.28, 2.3, 1.45]]}}}, "notes": {"on all the methods": ["Charges from 0 to −4 were calculated, in a supercell of 78 atoms whose images lie 9.7 Å apart. There, at one mean-value k-point, away from Γ, VASP relaxed 41 defect structures with PBEsol, and then, with r²SCAN, the best at each charge that the defect held. A relaxation stops, often at its first step in the second functional, once it is predicted to gain under 4 meV more in the first or 8 meV in the second (16 after its first step), and that gain is counted. One that runs out of steps may have up to 50 meV left. The size correction (after Kumagai and Oba) uses a static permittivity of over 200. Of the structures in PBEsol, 20 began from random distortions, at charges of 0, −1, −2, −3 and −4. Where PBEsol left other forms near the best there, the lowest few were relaxed in r²SCAN too. That stage found no clearly lower state that is counted.", "Only the nearest neighbours are listed, so longer bonds may be left out.", "Every value leaves out spin–orbit coupling, which in r²SCAN hardly changes the host's gap.", "The host was relaxed with its symmetry kept. On a coarser k-mesh that both codes took, VASP's gap with the supercell's PAW files differs from our DFT code's in HSE06 by −0.077 eV (−2.3%), and in DD-RSH-CAM by −0.083 eV (−2.1%). The conduction-band bottom is set by our DFT code's gap, so depths below it from VASP's cells would change by as much against VASP's own.", "DD-RSH-CAM's share of exact exchange comes from the electronic permittivity in r²SCAN, and wasn't made self-consistent. Fitted to the screening in the random-phase approximation on r²SCAN's bands, its inverse range is 1.44 Å⁻¹.", "The search can still miss a lower structure. In 91 settled defects of a random sample, twelve further random starting structures at each charge that they held lowered the least energy at some Fermi level by over 0.1 eV in 11, in r²SCAN's first supercell. The median of those falls was 0.4 eV (17% of the gap), and the largest 1.9 eV. Counting unstable charges too, 27 of 424 states fell by over 0.1 eV. This record's values include no such further random structures.", "To scale any error here, 0.1 eV is 3% of this crystal's gap in HSE06. The tests and other runs of ours that the methods' notes cite mostly used earlier builds of the programs."], "on r²SCAN": ["Aligned by the mean electrostatic potential, HSE06's valence-band top lies 0.63 eV below r²SCAN's, and its conduction-band bottom 0.56 eV above r²SCAN's, whose gap is 2.19 eV with the supercell's settings. Unless it is said below, a deep level stays put while those edges move, so its depth changes by that edge's shift.", "With r²SCAN, VASP also relaxed the states that are stable or nearly so in a larger supercell, of 192 atoms whose images lie 13.0 Å apart, and corrected them likewise. That changed their energies by −0.01 eV at 0, +0.01 eV at −1, +0.07 eV at −2, +0.06 eV at −3 and +0.15 eV at −4. The results include those changes, while the structures and the relaxation that follows a capture are the first cell's. Any other charge takes the change of the nearest one that was repeated. Counting from the valence-band top, the first cell alone gave (0/−1) at 1.99 eV; (−1/−2) at 2.14 eV; (−2/−3) at 2.86 eV; (−3/−4) at 2.98 eV.", "At a charge of −2, with two unpaired electrons and 62% of the atoms' spin on one Pd, it has 6 O at 2.08 to 2.14 Å, where Ti had 6 O at 1.95 to 1.98 Å. At a charge of −3, with one unpaired electron and 52% of the atoms' spin on one Pd, it has 6 O at 2.10 to 2.16 Å, where Ti had 6 O at 1.95 to 1.98 Å. At a charge of −1, with one unpaired electron and 57% of the atoms' spin on one Pd, it has 6 O at 2.02 to 2.10 Å, where Ti had 6 O at 1.95 to 1.98 Å. At a charge of 0, it has 6 O at 1.99 Å, where Ti had 6 O at 1.95 to 1.98 Å. At a charge of −4, it has 6 O at 2.06 to 2.22 Å, where Ti had 6 O at 1.95 to 1.98 Å.", "At a charge of −1 the defect can capture a hole from the valence-band top, which frees 2.01 eV. The atoms then move, by 1.2 amu^½ Å in mass-weighted distance, and give 0.77 eV to phonons, so the emission peaks at 1.24 eV. Of that relaxation, 0.25 eV is the correction for the cell's size, mostly for the ions' polarisation beyond it. The motion and its forces are only those within the cell. By the forces that set off that motion, the phonons' mean energy is 80 meV, and so the Huang–Rhys factor is 9.6. That makes the band 0.58 eV wide at half its height in the cold, and 0.61 eV at 300 K. The two states' parabolas cross 0.50 eV up, which is the classical barrier to capture without light. Any error in HSE06's gap passes into these energies. Stiff modes rule the phonons' mean energy, so the Huang–Rhys factor is a lower bound. This isn't the light of a transition within Pd's own d or f shells, which wasn't calculated. In our tests of an earlier version of this method in GaN, emission peaks were 0.15 to 0.9 eV too low, or 4 to 26% of its gap.", "Where Pd has a partly filled d or f shell, its levels are less sure, since r²SCAN misplaces such a shell. No run was made at a positive charge, since the search stops where PBEsol shows no level of the defect's own for more holes, so such a state isn't ruled out. No sure result came of the search for a distortion that traps a hole at a charge of −4, so a lower state at a charge of −3 may have been missed.", "These further numbers aren't settled. At a charge of −3 the search for a trapped hole found one that is bound by 2.32 eV, but its level reached the gap's other edge, where this method can't follow it. The distortion that traps the hole costs 0.37 eV, so that its light would peak at 0.69 eV.", "O₂ is taken as no richer than at 1000 K and 1 bar, and all else is at 0 K. With the Fermi level less than 0.73 eV below the conduction-band bottom its energy is below zero, so it would form until it had pushed the Fermi level back.", "The level (−2/−3) lies inside r²SCAN's own conduction band, and would leave the gap if it moved with that edge to HSE06's. The level (−3/−4) lies inside r²SCAN's own conduction band, and would leave the gap if it moved with that edge to HSE06's. The charges −1 and −3 are stable by 0.10 eV at most, which is within this method's error, so they may not all be stable. In such a compound of Ti, HSE06's gap may be too wide as well as too narrow, and the levels' depths err with it. The edges' error also passes into the formation energies of charged states, and of those with a shallow or localised carrier.", "The chemical potentials rest on energies at 0 K in r²SCAN, by our DFT code, of the elements, the host and any competing phases, each relaxed within its symmetry and searched for lower magnetic states in small cells. Those phases were picked from lists of known and predicted crystals by earlier calculations and learned potentials' estimates, so one may have been missed. Unmeasured cells that seem to be only the host with a little of the guest weren't counted."], "on HSE06": ["Our DFT code then relaxed the perfect cell and five of the defect's structures in HSE06, on the same lattice. The perfect cell's atoms moved by up to 0.02 Å, which gained 0.06 eV, and the defect's structures were given the same moves beforehand. The valence-band top and the gap of 3.42 eV are HSE06's by our DFT code for the crystal's own cell, whose atoms were relaxed likewise, but on a k-mesh and with its symmetry kept. That widened the gap by 0.04 eV.", "At each structure's end our DFT code searched for a lower electronic state, with the net spin free. The atoms were held in that search, so it can miss a state that is lower only once they have moved. At a charge of −4 the state that counts is that search's, with opposed moments and no net spin, and lies 0.29 eV below the state with no net spin from which the search began, which is part of its gain on relaxing.", "With r²SCAN, VASP also relaxed the states that are stable or nearly so in a larger supercell, of 192 atoms whose images lie 13.0 Å apart, and corrected them likewise. That changed their energies by −0.01 eV at 0, +0.01 eV at −1, +0.07 eV at −2, +0.06 eV at −3 and +0.15 eV at −4. HSE06 wasn't run in that cell, and its energies at those charges are given the same changes. Any other charge takes the change of the nearest one that was repeated.", "As the Fermi level rises through the gap, the defect's charge goes from 0 to −1, then −2, then −4. (0/−1) lies 1.91 eV above the valence-band top and 1.51 eV below the conduction-band bottom. (−1/−2) lies 2.11 eV above the valence-band top and 1.30 eV below the conduction-band bottom. (−2/−4) lies 3.17 eV above the valence-band top and 0.25 eV below the conduction-band bottom. It takes more than one electron at once, but there the charge −3 lies 0.00 eV higher, so near that a negative U isn't shown. No positive state was found to be stable in the gap.", "Counting from the valence-band top, the study from r²SCAN's energies, in HSE06's gap of 3.38 eV on r²SCAN's structure, has (0/−1) at 2.01 eV; (−1/−2) at 2.20 eV; (−2/−3) at 2.85 eV; (−3/−4) at 3.06 eV.", "At a charge of −2, with two unpaired electrons and 67% of the atoms' spin on one Pd, it has 6 O at 2.12 to 2.16 Å, where Ti had 6 O at 1.94 to 1.99 Å. At a charge of −1, with one unpaired electron and 63% of the atoms' spin on one Pd, it has 6 O at 2.02 to 2.12 Å, where Ti had 6 O at 1.94 to 1.99 Å. At a charge of 0, it has 6 O at 1.98 Å, where Ti had 6 O at 1.94 to 1.99 Å. At a charge of −4, it has 6 O at 2.10 to 2.32 Å, where Ti had 6 O at 1.94 to 1.99 Å.", "The defect's own relaxation in HSE06 gained 0.01 eV at 0, 0.02 eV at −1, 0.06 eV at −2, 0.13 eV at −3 and 0.45 eV at −4.", "At a charge of −1 the defect can capture a hole from the valence-band top, which frees 1.91 eV. The atoms then move, by 1.4 amu^½ Å in mass-weighted distance, and give 1.01 eV to phonons, so the emission peaks at 0.90 eV. Of that relaxation, 0.27 eV is the correction for the cell's size, mostly for the ions' polarisation beyond it. The motion and its forces are only those within the cell. By the forces that set off that motion, the phonons' mean energy is 79 meV, and so the Huang–Rhys factor is 13. That makes the band 0.66 eV wide at half its height in the cold, and 0.70 eV at 300 K. The two states' parabolas cross 0.20 eV up, which is the classical barrier to capture without light. Any error in HSE06's gap passes into these energies. Stiff modes rule the phonons' mean energy, so the Huang–Rhys factor is a lower bound. This isn't the light of a transition within Pd's own d or f shells, which wasn't calculated. This hybrid's light, as it's calculated here, wasn't checked against measurement.", "Where Pd has a partly filled d or f shell, its levels are less sure, since its starting structures and spins come from semilocal functionals, and a hybrid too can misplace such a shell. No run was made at a positive charge, since the search stops where PBEsol shows no level of the defect's own for more holes, so such a state isn't ruled out. That near the conduction-band bottom, and at so high a charge, (−2/−4) may not lie in the gap at all, given the error of the correction for the cell's size. No sure result came of the search for a distortion that traps a hole at a charge of −4, so a lower state at a charge of −3 may have been missed.", "The charge −1 is stable by only 0.10 eV, which is within this method's error, so it may not be stable at all. In such a compound of Ti, HSE06's gap may be too wide as well as too narrow, and the levels' depths err with it."], "on DD-RSH-CAM": ["Our DFT code then relaxed the perfect cell and five of the defect's structures in DD-RSH-CAM, on the same lattice. The perfect cell's atoms moved by up to 0.02 Å, which gained 0.12 eV, and the defect's structures were given the same moves beforehand. The valence-band top and the gap of 4.12 eV are DD-RSH-CAM's by our DFT code for the crystal's own cell, whose atoms were relaxed likewise, but on a k-mesh and with its symmetry kept. That widened the gap by 0.07 eV. DD-RSH-CAM's share of exact exchange falls from 100% at short range to 14% at long range, which is the inverse of the crystal's electronic permittivity, and is half way between at 0.3 Å. Where a band edge is made of d levels whose shell isn't full, DD-RSH-CAM's gap can be far too wide: by 1 to 3 eV in the monoxides from MnO to NiO (Liu et al., 2020, J. Phys.: Condens. Matter 32, 015502). In our tests it is 0.7 eV too wide in TiO₂, whose shell is empty, and in LiCoO₂, whose cobalt has no moment, it is 6.5 eV where HSE06 gives 4.2.", "At each structure's end our DFT code searched for a lower electronic state, with the net spin free. The atoms were held in that search, so it can miss a state that is lower only once they have moved. At a charge of −4 the state that counts is that search's, with opposed moments and no net spin, and lies 0.83 eV below the state with no net spin from which the search began, which is part of its gain on relaxing.", "With r²SCAN, VASP also relaxed the states that are stable or nearly so in a larger supercell, of 192 atoms whose images lie 13.0 Å apart, and corrected them likewise. That changed their energies by −0.01 eV at 0, +0.01 eV at −1, +0.07 eV at −2, +0.06 eV at −3 and +0.15 eV at −4. DD-RSH-CAM wasn't run in that cell, and its energies at those charges are given the same changes. Any other charge takes the change of the nearest one that was repeated.", "As the Fermi level rises through the gap, the defect's charge goes from 0 to −1, then −2, then −4. (0/−1) lies 2.01 eV above the valence-band top and 2.10 eV below the conduction-band bottom. (−1/−2) lies 2.14 eV above the valence-band top and 1.98 eV below the conduction-band bottom. (−2/−4) lies 3.60 eV above the valence-band top and 0.52 eV below the conduction-band bottom. It takes more than one electron at once (negative U), and there the charge −3 lies 0.19 eV higher. No positive state was found to be stable in the gap.", "Counting from the valence-band top, the study from r²SCAN's energies, in HSE06's gap of 3.4 eV, has (0/−1) at 2.01 eV; (−1/−2) at 2.20 eV; (−2/−3) at 2.85 eV; (−3/−4) at 3.06 eV. That puts (0/−1) 1.37 eV, (−1/−2) 1.18 eV, (−2/−3) 0.52 eV and (−3/−4) 0.32 eV below HSE06's conduction-band bottom.", "At a charge of −2, with two unpaired electrons and 70% of the atoms' spin on one Pd, it has 6 O at 2.12 to 2.16 Å, where Ti had 6 O at 1.94 to 2.00 Å. At a charge of −1, with one unpaired electron and 69% of the atoms' spin on one Pd, it has 6 O at 2.02 to 2.15 Å, where Ti had 6 O at 1.94 to 2.00 Å. At a charge of 0, it has 6 O at 1.98 Å, where Ti had 6 O at 1.94 to 2.00 Å. At a charge of −4, it has 6 O at 2.13 to 2.29 Å, where Ti had 6 O at 1.94 to 2.00 Å.", "The defect's own relaxation in DD-RSH-CAM gained 0.01 eV at 0, 0.04 eV at −1, 0.09 eV at −2, 0.20 eV at −3 and 1.12 eV at −4.", "At a charge of 0 the defect can capture an electron from the conduction-band bottom, which frees 2.10 eV. The atoms then move, by 1.5 amu^½ Å in mass-weighted distance, and give 1.15 eV to phonons, so the emission peaks at 0.95 eV. Of that relaxation, 0.31 eV is the correction for the cell's size, mostly for the ions' polarisation beyond it. The motion and its forces are only those within the cell. By the forces that set off that motion, the phonons' mean energy is 81 meV, and so the Huang–Rhys factor is 14. That makes the band 0.72 eV wide at half its height in the cold, and 0.75 eV at 300 K. The two states' parabolas cross 0.20 eV up, which is the classical barrier to capture without light. Any error in DD-RSH-CAM's gap passes into these energies. Stiff modes rule the phonons' mean energy, so the Huang–Rhys factor is a lower bound. This isn't the light of a transition within Pd's own d or f shells, which wasn't calculated. This hybrid's light, as it's calculated here, wasn't checked against measurement.", "Where Pd has a partly filled d or f shell, its levels are less sure, since its starting structures and spins come from semilocal functionals, and a hybrid too can misplace such a shell. No run was made at a positive charge, since the search stops where PBEsol shows no level of the defect's own for more holes, so such a state isn't ruled out. No sure result came of the search for a distortion that traps a hole at a charge of −4, so a lower state at a charge of −3 may have been missed.", "The charge −1 is stable by only 0.07 eV, which is within this method's error, so it may not be stable at all."]}, "run_times": ["HSE06 single point, with a search for lower states, in our DFT code (78 atoms): 280 s on 8 vCPUs (AMD EPYC).", "HSE06 relaxation, with a search for lower states, in our DFT code (78 atoms): 139 s on 8 vCPUs (AMD EPYC).", "HSE06 band edges of the host in our DFT code (6 atoms): 11 s on 16 vCPUs (AMD EPYC).", "HSE06 relaxation of the host's own cell in our DFT code (6 atoms): 34 s on 8 vCPUs (Intel Xeon).", "HSE06 band edges of the host in our DFT code (6 atoms): 11 s on 8 vCPUs (AMD EPYC).", "HSE06 relaxation, with a search for lower states, in our DFT code, 5 runs (78 atoms): 17 to 57 s each on one H200.", "DD-RSH-CAM single point, with a search for lower states, in our DFT code (78 atoms): 417 s on 8 vCPUs (AMD EPYC).", "DD-RSH-CAM relaxation, with a search for lower states, in our DFT code (78 atoms): 310 s on 8 vCPUs (AMD EPYC).", "DD-RSH-CAM band edges of the host in our DFT code (6 atoms): 13 s on 16 vCPUs (AMD EPYC).", "DD-RSH-CAM relaxation of the host's own cell in our DFT code (6 atoms): 21 s on 8 vCPUs (AMD EPYC).", "DD-RSH-CAM band edges of the host in our DFT code (6 atoms): 43 s on 8 vCPUs (Intel Xeon).", "DD-RSH-CAM relaxation, with a search for lower states, in our DFT code, 5 runs (78 atoms): 31 to 95 s each on one H200.", "HSE06 single point, with a search for lower states, in our DFT code (78 atoms): 10 s on one H200.", "DD-RSH-CAM single point, with a search for lower states, in our DFT code (78 atoms): 24 s on one H200.", "HSE06 single point of a reference in our DFT code, 2 runs (1 to 2 atoms): 21 to 37 s each on 8 vCPUs (AMD EPYC).", "r²SCAN single point, with a search for lower states, in our DFT code, 6 runs (78 atoms): 48 to 283 s each on 8 vCPUs (AMD EPYC, Intel Xeon).", "r²SCAN single point of a reference in our DFT code, 2 runs (1 to 2 atoms): 3 to 6 s each on 8 vCPUs (AMD EPYC).", "G₀W₀ of the host in our DFT code (6 atoms): 21 s on 16 vCPUs (Intel Xeon).", "G₀W₀ of a doped supercell in our DFT code, 2 runs (78 atoms): 142 to 154 s each on 16 vCPUs (Intel Xeon)."]}